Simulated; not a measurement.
{"formula": "CaAgScS3", "space_group": "P2_1/m", "property": "point defect", "of": {"defect": "Mg on Sc's site"}, "method": {"name": "r²SCAN supercell at one k-point, searched from several starting structures in PBEsol, corrected for its size, and set against HSE06's band edges", "program": "VASP 6.6.1, with our DFT code for the band edges and the permittivity, and pydefect 0.10.1 for the correction", "known_error": "Twenty-four acceptors' levels were 0.26 eV from measured ones on average, and mostly too deep; formation energies were 0.5 eV off for Schottky and Frenkel pairs, nearly all in halides, and a like calculation of neutral oxygen vacancies was 0.8 eV off."}, "notes": ["Charges from +1 to −1 were calculated, in a supercell of 48 atoms whose images lie 10.0 Å apart. There, at one mean-value k-point, away from Γ, VASP relaxed nine defect structures with PBEsol, and then, with r²SCAN, the best at each charge that the defect held. A relaxation stops, often at its first step in the second functional, once it is predicted to gain under 4 meV more in the first or 8 meV in the second, and that gain is counted. One that runs out of steps may have up to 50 meV left. The size correction (after Kumagai and Oba) uses a static permittivity of 16 to 30 by axis.", "Only the nearest neighbours are listed, so longer bonds may be left out.", "The remaining notes are on the crystal's structure and ground state.", "r²SCAN puts Cu's and Ag's filled d levels too high, so such a compound's gap is typically 0.6 to 1.1 eV too narrow, and can close."], "caution": "Some of these results are doubtful; see the notes after them.", "values": {"host_band_gap_eV": 1.56, "stable_charges": [0, -1], "further_charges_may_be_stable": true, "transition_levels": [{"charges": "0/-1", "above_valence_band_eV": null, "below_conduction_band_eV": null}], "formation_energy_with_fermi_level_at_valence_band_top_eV": {"0": null, "-1": 0.48}, "formation_energy_with_fermi_level_in_mid_gap_eV": -0.3, "growth_for_these_energies": {"favours_the_defect": "most", "chemical_potentials_from_elements_at_0_K_eV": {"Mg": -3.35, "Sc": -5.47}, "in_equilibrium_with": ["the phases into which the crystal would decompose, in its place", "solid AgScS₂ from the Materials Project", "solid AgS₂ (structure by analogy)", "solid Ag₂S from the Materials Project", "solid MgSc₂S₄ from the Materials Project"]}}, "structure": {"cell": {"a": 7.275, "b": 3.821, "c": 9.247, "beta": 106.5}, "sites": [["Ag", "2e", 0.112, 0.25, 0.0909], ["Ca", "2e", 0.26, 0.25, 0.7899], ["Sc", "2e", 0.6886, 0.25, 0.6536], ["S", "2e", 0.0659, 0.25, 0.3445], ["S", "2e", 0.567, 0.25, 0.3654], ["S", "2e", 0.6905, 0.25, 0.9583]], "relaxed_in": "r²SCAN", "starting_structure": "a calculated one from the Open Quantum Materials Database"}, "ground_state": {"method": "r²SCAN", "program": "our DFT code", "energy_above_hull_meV_per_atom": 80, "magnetic_order": "none"}, "notes_on_the_results": {"notes": ["Aligned by the mean electrostatic potential, HSE06's valence-band top lies 0.38 eV below r²SCAN's, and its conduction-band bottom 0.25 eV above r²SCAN's, whose gap is 0.93 eV with the supercell's settings. Unless it is said below, a deep level stays put while those edges move, so its depth changes by that edge's shift.", "The level (0/−1) isn't settled: at a charge of 0, the search for a trapped hole found only one that has at most a quarter of its orbital on any one atom, and whose depth this method can't give. It isn't known whether the defect can turn positive.", "At a charge of −1, it has 5 S at 2.37 to 2.72 Å and 2 Ag at 2.87 Å, where Sc had 6 S at 2.56 to 2.81 Å and 2 Ag at 3.06 Å (of which 1 S is now 3.80 Å away), and lies 0.4 Å off the site.", "These energies put the crystal 80 meV per atom above its competing phases of other formulas, so it is taken as level with them, which narrows the chemical potentials' range or fixes them.", "These further numbers aren't settled. A state at a charge of 0 isn't counted, since a carrier might trap itself more deeply. If it is counted, then by r²SCAN's own states, at +1, 0 and −1, (0/−1) lies 0.30 eV inside the valence band. A carrier in a wide orbital is counted from its band edge there, and moves with it from r²SCAN to HSE06. The energy of a hole in a wide orbital depends on the cell. At its one k-point, the perfect crystal's highest filled level lies 0.44 eV below the valence-band top. At a charge of 0 the search for a trapped hole found one that is bound by 0.03 eV, but only 17% of it lies on its leading atom. The distortion that traps the hole costs 0.31 eV, so that its light would peak at 1.22 eV.", "These numbers aren't settled, and are only for information. With the Fermi level at the valence-band top, the formation energy came out at 0.46 eV or less at a charge of 0. A bound isn't a run's energy, but that of the next charge with a weakly bound carrier added.", "With the Fermi level at the valence-band top, the formation energy is 1.24 eV at a charge of +1. By these runs that charge is never stable, and in a larger cell the defect may not keep it.", "With the Fermi level less than 1.08 eV below the conduction-band bottom its energy is below zero, so it would form until it had pushed the Fermi level back. No growth is in equilibrium with so unstable a crystal. Its own atoms' chemical potentials are on average 0.08 eV higher than those that are used, and one element's may be many times that, which would shift the formation energies, but not the levels."]}, "run_times": {"this_property": ["Our DFT code, r²SCAN single point (12 atoms, 36 k-points): 8 s on 4 vCPUs (AMD EPYC).", "Our DFT code, HSE06 single point with band energies (12 atoms, 70 k-points, bands at 2 k-points): 2.1 min on 16 vCPUs (AMD EPYC).", "Our DFT code, r²SCAN single point with band energies (12 atoms, 80 k-points, bands at 4 k-points): 8 s on 4 vCPUs (AMD EPYC).", "Our DFT code, r²SCAN DFPT Γ-point phonons, permittivity and Born charges with their ground state (12 atoms, 96 k-points, further k-points of its own for the field's response): 1.7 min on 16 vCPUs (AMD EPYC).", "pydefect, finite-size charge corrections, 16 runs: 2 to 4 s each on 4 vCPUs (AMD EPYC), summing to 43 s.", "Its runs, timed or not, include those on the perfect crystal, and any on an element, but not those behind its hull of competing phases."]}}